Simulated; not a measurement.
{"formula": "PdAu3Zn8", "space_group": "P1", "property": "Bader charges", "method": {"name": "r²SCAN, with Bader's analysis of the density", "program": "our DFT code", "known_error": "In our tests on over 100 crystals, our DFT code's and VASP's mean charges of an element differed by 0.01 e in the median, and by about 0.3 e at most, in perchlorates, where our DFT code's match a calculation with all the electrons."}, "notes": ["Sites are numbered by element in the order of the structure's list, and are given only where an element's atoms differ by 0.05 e or more.", "A Bader charge is not an oxidation state: in a salt it's usually smaller, and in an alloy it also counts how the atoms share the space.", "Our own script averages the atoms' charges, and gives any maximum of the density on a bond between two like atoms of a non-metal or metalloid to those atoms.", "Electrons between the atoms, as in an electride, count as an atom's unless the density has a maximum there.", "The values leave out spin–orbit coupling."], "values": {"mean_charges_e": {"Pd": -0.48, "Au": -0.78, "Zn": 0.35}, "charges_of_unlike_sites_e": {"Au1": -0.72, "Au2": -0.83, "Au3": -0.8, "Zn1": 0.36, "Zn2": 0.33, "Zn3": 0.32, "Zn4": 0.37, "Zn5": 0.38, "Zn6": 0.38, "Zn7": 0.39, "Zn8": 0.3}, "mean_basin_volumes_Å3": {"Pd": 16.8, "Au": 21.2, "Zn": 14.0}}, "structure": {"cell": {"a": 5.455, "b": 6.378, "c": 6.834, "alpha": 110.38, "beta": 106.8, "gamma": 106.82}, "sites": [["Pd", "1a", 0, 0, 0], ["Au", "1a", 0.472, 0.9602, 0.9621], ["Au", "1a", 0.5137, 0.4824, 0.2185], ["Au", "1a", 0.7905, 0.25, 0.7446], ["Zn", "1a", 0.193, 0.7026, 0.1074], ["Zn", "1a", 0.2243, 0.1576, 0.7455], ["Zn", "1a", 0.3603, 0.2083, 0.4221], ["Zn", "1a", 0.4695, 0.7642, 0.566], ["Zn", "1a", 0.6265, 0.5928, 0.9066], ["Zn", "1a", 0.8146, 0.9839, 0.3455], ["Zn", "1a", 0.9396, 0.6251, 0.6272], ["Zn", "1a", 0.9633, 0.394, 0.2386]], "relaxed_in": "r²SCAN", "starting_structure": "a calculated one from the Alexandria database"}, "ground_state": {"method": "r²SCAN", "program": "our DFT code", "energy_above_hull_meV_per_atom": 82, "magnetic_order": "none"}, "run_times": {"this_property": ["Our DFT code, r²SCAN single point with Bader charges (12 atoms, 504 k-points): 75 s on 16 vCPUs (Intel Xeon)."]}}